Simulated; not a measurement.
{"formula": "AuScTe2", "space_group": "P2_1/c", "property": "Bader charges", "method": {"name": "r²SCAN+rVV10, with Bader's analysis of the density", "program": "our DFT code", "known_error": "In our tests on over 100 crystals, our DFT code's and VASP's mean charges of an element differed by 0.01 e in the median, and by about 0.3 e at most, in perchlorates, where our DFT code's match a calculation with all the electrons."}, "notes": ["Sites are numbered by element in the order of the structure's list, and are given only where an element's atoms differ by 0.05 e or more.", "A Bader charge is not an oxidation state: in a salt it's usually smaller, and in an alloy it also counts how the atoms share the space.", "Our own script averages the atoms' charges, and gives any maximum of the density on a bond between two like atoms of a non-metal or metalloid to those atoms.", "The values leave out spin–orbit coupling.", "The remaining notes are on the crystal's structure and ground state.", "Without spin–orbit coupling, a narrow gap in r²SCAN+rVV10 of a compound of Sb, Te, Hg or Tl can be too wide as well as too narrow.", "With spin–orbit coupling a gap in r²SCAN+rVV10 is usually too narrow, so it needn't be nearer the real one than the gap without."], "values": {"mean_charges_e": {"Au": -0.61, "Sc": 1.67, "Te": -0.53}, "charges_of_unlike_sites_e": {"Te1": -0.64, "Te2": -0.42}, "mean_basin_volumes_Å3": {"Au": 24.0, "Sc": 11.5, "Te": 39.0}}, "structure": {"cell": {"a": 8.34, "b": 7.052, "c": 8.761, "beta": 118.1}, "sites": [["Au", "4e", 0.1172, 0.156, 0.0641], ["Sc", "4e", 0.0421, 0.5413, 0.8158], ["Te", "4e", 0.2247, 0.7181, 0.1637], ["Te", "4e", 0.3203, 0.2475, 0.4012]], "relaxed_in": "r²SCAN+rVV10", "starting_structure": "a calculated one from the Alexandria database"}, "ground_state": {"method": "r²SCAN+rVV10", "program": "our DFT code", "energy_above_hull_meV_per_atom": 82, "magnetic_order": "none"}, "run_times": {"this_property": ["Our DFT code, r²SCAN+rVV10 single point with Bader charges (16 atoms, 90 k-points): 28 s on 16 vCPUs (AMD EPYC)."]}}